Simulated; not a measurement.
{"formula": "LaBi3Fe4O12", "space_group": "Pm", "property": "effective masses", "method": {"name": "r²SCAN+U without spin–orbit coupling or phonons, as the bare bands' conductivity masses, averaged over each edge's carriers at 300 K", "program": "The DFT code and BoltzTraP2 26.3.1"}, "notes": ["A carrier's mass is the harmonic mean over directions.", "The distance to the next band is the least at one k-point, among the states within 0.1 eV of the edge.", "Spin–orbit coupling on its heavy atoms can change the masses markedly.", "The moments are held in their order, which a real crystal may have lost at 300 K. Another order, even of nearly the same energy, can halve or double a heavy mass.", "These masses can depend strongly on the U, and with the same U two codes differed by a quarter in one of our tests. Real carriers in such a crystal may hop as small polarons, which are left out.", "Coordinates of k are in the reciprocal axes of the conventional cell.", "The remaining notes are on the crystal's structure and ground state.", "In our tests on oxides, the gap in r²SCAN with a U missed measured ones by 0.5 eV on average, and was about as often too wide as too narrow.", "With spin–orbit coupling a gap in r²SCAN+U is usually too narrow, so it needn't be nearer the real one than the gap without.", "r²SCAN+U can choose the wrong magnetic order, or give one to a crystal that really has none."], "caution": "Some of these results are doubtful; see the notes after them.", "structure": {"cell": {"a": 5.462, "b": 7.84, "c": 5.645, "beta": 90.47}, "sites": [["La", "1a", 0.002, 0, 0.0025], ["Bi", "1a", 0.4848, 0, 0.5056], ["Bi", "1b", 0.497, 0.5, 0.4111], ["Bi", "1b", 0.9826, 0.5, 0.9114], ["Fe", "2c", 0.4894, 0.2508, 0.958], ["Fe", "2c", 0.9915, 0.2519, 0.4595], ["O", "1a", 0.5651, 0, 0.9354], ["O", "1a", 0.896, 0, 0.4377], ["O", "1b", 0.0846, 0.5, 0.482], ["O", "1b", 0.3946, 0.5, 0.993], ["O", "2c", 0.1894, 0.2124, 0.7561], ["O", "2c", 0.2898, 0.2017, 0.2574], ["O", "2c", 0.6885, 0.2947, 0.66], ["O", "2c", 0.7933, 0.2954, 0.1582]], "relaxed_in": "r²SCAN+U (U = 2.5 eV on Fe)", "starting_structure": "a calculated one from the Materials Project"}, "values": {"electron_mass_mₑ": 6.1, "electron_masses_by_direction_mₑ": {"at 10° from c": 4.8, "along b": 7.0, "at 10° from the normal to the bc plane": 7.0}, "electron_density_of_states_mass_mₑ": 4.5, "effective_density_of_conduction_states_at_300_K_per_cm3": 2.4e+20, "conduction_bottom_at": "zone-boundary point k = (0.5, 0.5, 0)", "distance_to_the_next_conduction_band_of_its_spin_eV": 0.01, "hole_mass_mₑ": 2.2, "hole_masses_by_direction_mₑ": {"along b": 1.6, "at 3° from [101]": 2.4, "along [10−1]": 3.7}, "hole_density_of_states_mass_mₑ": 3.7, "effective_density_of_valence_states_at_300_K_per_cm3": 1.8e+20, "valence_top_at": "near k = (0.15, 0.07, 0.45)", "distance_to_the_next_valence_band_of_its_spin_eV": 0.14}, "ground_state": {"method": "r²SCAN+U", "program": "dft", "energy_above_hull_meV_per_atom": 21, "magnetic_order": "antiferromagnetic"}, "notes_on_the_results": {"on_the_method": {"known_error": "We have no test on magnets or on bands as narrow as its electrons', whose masses depend strongly on the functional and the U, and whose real carriers often hop as small polarons."}}, "run_times": {"this_property": ["r²SCAN+U single point with band energies, 6 runs (20 atoms, 150 k-points, spin-polarised): from 30 s (bands at 1 k-point) to 1.9 min (bands at 289 k-points) on 16 vCPUs (AMD EPYC), summing to 8.0 min.", "BoltzTraP2, band interpolation and Boltzmann transport (20 atoms, 18 bands, 630 irreducible k-points): 11 s on 4 vCPUs (AMD EPYC).", "Together these used 2.1 vCPU-hours."]}}